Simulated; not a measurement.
{"formula": "RbK2YV2O8", "space_group": "P-3m1", "property": "refractive index and optical absorption", "method": {"name": "r²SCAN by independent particles, moved to HSE06's gap, without excitons, local fields, phonons or spin–orbit coupling", "program": "dft", "known_error": "In our tests on 54 crystals with direct gaps over 1.2 eV, it missed the refractive index measured below the gap by 3% on average, while Abbe numbers were about a quarter too high, and absorption near the edge was often only half the measured."}, "notes": ["The onsets share the error of HSE06's gap. In our tests on 35 oxides of early transition metals to which it gave over 4 eV, HSE06's gap was always wider than the measured one, mostly an edge of absorption, by 1.0 eV on average.", "Coordinates of k are in the reciprocal axes of the conventional cell.", "The remaining notes are on the crystal's structure and ground state.", "In a chromate or an alkali metal's vanadate, the gap in r²SCAN can be too wide, as four were by 15 to 23% in our tests."], "structure": {"cell": {"a": 5.938, "c": 7.629}, "sites": [["Rb", "1a", 0, 0, 0], ["K", "2d", "1/3", "2/3", 0.3109], ["Y", "1b", 0, 0, 0.5], ["V", "2d", "1/3", "2/3", 0.755], ["O", "2d", "1/3", "2/3", 0.971], ["O", "6i", 0.1756, 0.8244, 0.6748]], "relaxed_in": "r²SCAN", "starting_structure": "a calculated one from the Materials Project"}, "values": {"refractive_index_at_long_wavelengths": 1.82, "electronic_permittivity": 3.31, "refractive_index_at_589_nm": 1.86, "refractive_index_at_589_nm_by_polarisation": {"across c": 1.83, "along c": 1.91}, "birefringence_at_long_wavelengths": 0.067, "birefringence_at_589_nm": 0.071, "abbe_number": 30, "onset_of_direct_absorption_at_1_per_μm_eV": 5.11, "onset_above_band_gap_eV": 0.13, "onset_of_direct_absorption_at_10_per_μm_eV": 5.4, "direct_absorption_at_589_nm_per_μm": 0, "efficiency_of_an_ideal_solar_cell_0.5_μm_thick_by_direct_absorption_percent": 0.0}, "ground_state": {"method": "r²SCAN", "program": "dft", "energy_above_hull_meV_per_atom": 0, "magnetic_order": "none"}, "notes_on_the_results": {"notes": ["Every transition is moved up by 1.19 eV, which makes the least direct gap 5.11 eV, as in HSE06. The band gap in HSE06 is 4.98 eV, and without phonons nothing is absorbed between the two.", "The transition across r²SCAN's least direct gap, at a point near k = (0.06, 0, 0.11), is weak: its Kane energy 2|p|²/m is 0.33 eV, as a mean over polarisations (0.16 across c and 0.66 along c). That is summed over the 2 transitions within about 0.03 eV of the lowest. The first transition at that point whose mean Kane energy is 1 eV or more lies 0.34 eV higher.", "Up to 12 eV, the mean ε₂, smoothed by 0.1 eV, has 5 peaks, of which the lowest in energy and the most prominent are 4.0 at 5.7 eV, 4.9 at 7.1 eV, 4.7 at 9.4 eV and 2.6 at 10.3 eV."]}, "run_times": {"this_property": ["HSE06 single point with band energies (14 atoms, 36 k-points, bands at 4 k-points): 17 s on 16 vCPUs (Intel Xeon).", "r²SCAN single point with independent-particle optics (14 atoms, 100 k-points, 119 bands, k·p interpolation between the k-points): 67 s on 4 vCPUs (Intel Xeon).", "r²SCAN single point with independent-particle optics (14 atoms, 100 k-points, 1 k-point for the optics, 42 empty bands): 23 s on 4 vCPUs (Intel Xeon).", "Together these used 11 vCPU-minutes."]}}